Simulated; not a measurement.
{"material": "amorphous Fe₈₀B₁₂Nb₈", "nominal_atomic_percent": {"B": 12.0, "Fe": 80.0, "Nb": 8.0}, "how_its_cells_were_made": "The learned potential PET-OMat-S 1.0 cooled 4 melts of about 100 atoms (starting temperature 2700 to 3400 K) at 75 to 93 K/ps, with its pressure corrected to DFT's, to 45% of their starting temperature, and then to 300 K in a few ps. VASP, in r²SCAN at one k-point, with collinear spin from a ferromagnetic start, then relaxed each glass's atoms and volume at 0 K. So fast a quench leaves more disorder than a real glass has, and the composition may really crystallise or unmix.", "cell": "Number 4 of 4. One cell's values scatter about the glass's.", "atoms_in_the_cell": {"B": 12, "Fe": 80, "Nb": 8}, "structure": {"method": "A learned potential's quench, relaxed in r²SCAN by VASP.", "cubic_cell_side_angstrom": 10.519, "positions_angstrom": {"B": [[3.98, 10.24, 2.46], [1.09, 4.1, 5.86], [1.83, 6.21, 8.82], [1.77, 8.08, 0.98], [5.99, 6.61, 2.44], [6.98, 7.37, 9.42], [0.29, 6.5, 4.44], [6.9, 10.21, 0.85], [2.84, 2.4, 9.5], [10.16, 3.1, 8.97], [5.15, 4.73, 6.87], [0.64, 0.56, 0.47]], "Fe": [[10.44, 5.24, 8.89], [5.08, 2.88, 5.68], [8.07, 9.71, 2.64], [8.9, 6.76, 5.31], [8.21, 1.65, 8.65], [3.9, 5.63, 8.75], [9.59, 1.98, 0.3], [9.49, 9.91, 8.53], [0.32, 2.39, 5.01], [6.58, 3.22, 7.7], [3.84, 3.91, 0.46], [7.83, 8.88, 4.9], [3.37, 9.45, 5.91], [3.71, 7.22, 4.66], [10.02, 5.86, 2.64], [6.69, 0.5, 4.63], [9.89, 8.97, 6.35], [8.63, 6.21, 7.96], [7.92, 7.36, 2.94], [7.94, 3.53, 1.41], [5.04, 6.83, 6.75], [0.56, 9.27, 10.19], [3.9, 5.82, 2.56], [1.66, 7.12, 2.75], [1.83, 4.28, 9.83], [4.94, 5.0, 4.65], [4.07, 1.54, 1.32], [9.31, 0.33, 4.61], [10.49, 0.26, 2.39], [5.68, 9.19, 6.13], [5.9, 0.4, 2.4], [0.87, 1.55, 9.21], [4.04, 8.06, 1.66], [2.95, 6.3, 0.39], [6.68, 8.24, 0.94], [6.12, 2.56, 3.31], [1.41, 7.88, 5.47], [2.24, 9.99, 1.41], [6.36, 6.99, 4.78], [10.18, 8.53, 3.85], [4.97, 7.81, 9.34], [2.71, 0.3, 9.81], [2.66, 9.22, 3.67], [1.74, 2.25, 0.96], [7.93, 10.5, 6.72], [8.93, 7.95, 9.7], [8.27, 1.59, 2.69], [0.41, 7.66, 8.27], [9.83, 4.62, 4.84], [1.5, 9.69, 7.71], [2.63, 2.77, 5.35], [5.71, 0.98, 7.03], [4.76, 9.94, 0.29], [5.41, 6.14, 0.38], [9.77, 8.18, 1.49], [1.22, 10.47, 5.19], [7.14, 5.15, 6.19], [2.12, 1.11, 3.23], [5.47, 8.87, 3.52], [10.19, 4.21, 0.51], [4.21, 0.76, 4.45], [1.87, 5.15, 4.21], [6.05, 3.77, 10.11], [4.19, 9.69, 8.19], [8.89, 10.23, 0.36], [4.91, 1.5, 9.32], [1.69, 4.75, 1.75], [3.02, 5.14, 6.39], [6.86, 1.62, 0.32], [5.72, 4.43, 1.95], [7.34, 7.92, 7.23], [2.65, 8.29, 9.66], [9.44, 3.92, 7.07], [2.81, 7.49, 7.37], [0.62, 5.93, 6.64], [4.08, 3.4, 8.08], [0.56, 6.6, 0.2], [6.32, 5.62, 8.51], [1.5, 3.42, 7.72], [8.31, 3.92, 9.38]], "Nb": [[7.98, 2.53, 5.51], [3.44, 3.3, 3.09], [7.62, 4.86, 3.58], [6.8, 9.83, 9.04], [10.3, 1.23, 7.01], [8.08, 5.93, 0.53], [10.41, 3.09, 2.77], [2.94, 1.25, 7.28]]}}, "density": {"method": "The volume that VASP's r²SCAN gave after the learned potential's quench.", "known_error": "Against 31 measured amorphous metals it was 3% high on average, and its root-mean-square error in a change was 9%.", "g_per_cm3": 7.62}}